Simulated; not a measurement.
{"formula": "YMg5Sn6", "space_group": "C2/m", "property": "electric field gradients and quadrupole couplings", "method": {"name": "r²SCAN", "program": "dft", "known_error": "In our tests on 74 crystals, 83 quadrupole couplings of various elements lay typically 10% from the measured ones, and within 25% four times in five, though small ones can be far off."}, "notes": ["The gradients are for atoms at rest. Vzz is the tensor's principal value of largest size. A coupling is the size of eQVzz/h, for the isotope's tabulated quadrupole moment Q (Stone, IAEA, INDC(NDS)-0833, 2021). A site's number counts its element's sites in the structure's order.", "Spin–orbit coupling is left out, which can move the gradients at and beside Sn. In our tests it moved some heavy elements' by next to nothing, and Bi's in Bi₂Se₃ by over half.", "The remaining notes are on the crystal's structure and ground state.", "r²SCAN puts grey tin, the reference for Sn, about 0.1 eV per atom too far below white tin, the metal (against the real difference in Mehl et al., arXiv:2010.07168). So a metal's formation energy can be about 0.1 eV too high for each Sn atom, as our fit to measured intermetallics also finds, with a wide scatter. That changes its energy above the hull only where elemental Sn is a competing phase."], "caution": "Some of these results are doubtful; see the notes after them.", "structure": {"cell": {"a": 9.316, "b": 10.479, "c": 6.216, "beta": 102.15}, "sites": [["Y", "2a", 0, 0, 0], ["Mg", "2d", 0, 0.5, 0.5], ["Mg", "4g", 0, 0.3371, 0], ["Mg", "4h", 0, 0.1642, 0.5], ["Sn", "4i", 0.2548, 0, 0.742], ["Sn", "8j", 0.2447, 0.328, 0.7334]], "relaxed_in": "r²SCAN", "starting_structure": "a calculated one from the Alexandria database"}, "values": {"sites": {"Y": {"Vzz_1e21_V_per_m2": -4.38, "asymmetry": 0.57}, "Mg1": {"Vzz_1e21_V_per_m2": -0.91, "asymmetry": 0.07, "Vzz_axis": "along a", "isotope": "25Mg", "quadrupole_coupling_size_MHz": 4.37, "highest_NQR_line_MHz": 1.31}, "Mg2": {"Vzz_1e21_V_per_m2": 0.53, "asymmetry": 0.79, "Vzz_axis": "at 73° to its shortest bond (to Sn)", "isotope": "25Mg", "quadrupole_coupling_size_MHz": 2.56, "highest_NQR_line_MHz": 0.701}, "Mg3": {"Vzz_1e21_V_per_m2": -0.5, "asymmetry": 0.45, "Vzz_axis": "at 38° to its shortest bond (to Sn)", "isotope": "25Mg", "quadrupole_coupling_size_MHz": 2.42, "highest_NQR_line_MHz": 0.701}, "Sn1": {"Vzz_1e21_V_per_m2": -23.5, "asymmetry": 0.15}, "Sn2": {"Vzz_1e21_V_per_m2": -25.0, "asymmetry": 0.3}}}, "ground_state": {"method": "r²SCAN", "program": "dft", "energy_above_hull_meV_per_atom": 147, "magnetic_order": "none"}, "notes_on_the_results": {"notes": ["At Y, Sn1 and Sn2, a coarser mesh of k-points may change the gradient by up to a quarter, or by 0.04 × 10²¹ V/m² where it is small."]}, "run_times": {"this_property": ["r²SCAN single point with electric field gradients, 2 runs (12 atoms): 11 s (288 k-points) and 19 s (640 k-points) on 16 vCPUs (AMD EPYC)."]}}